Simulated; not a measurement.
{"formula": "C2O2N2Br2", "space_group": "P2_12_12_1", "property": "relaxed structure and formation energy", "method": {"name": "r²SCAN+rVV10", "program": "dft", "known_error": "On crystals of molecules or chains in our tests, it missed measured formation enthalpies by 0.07 eV per atom and volumes by 3% on average. Its competing phases and elements may have used any of our builds. Put on one zero, their energies agreed within 0.13 meV per atom in nine of ten, but about one magnetic run in fifty ended in another state."}, "notes": ["A learned potential took the relaxation's first steps, and DFT finished it. No distortion of lower symmetry was looked for, except any that an order of spins or orbitals brings, so the crystal may be unstable against one.", "The hull is built from a list of measured and predicted phases of these elements, in the same method. Most of those were relaxed by a learned potential and then loosely by DFT, which in a few left the potential's cell as it was.", "The cohesive energy is relative to free atoms, and not to free molecules.", "A label such as C1 counts that element's sites, in the structure's order.", "The formation energy is relative to graphite, O₂ molecules, N₂ molecules and solid Br₂.", "Our list of phases has no other structure of this formula, so none was compared.", "In a crystal of molecules, the gap in r²SCAN+rVV10 was typically 35 to 45% narrower than by G₀W₀ in our tests."], "values": {"formation_energy_eV_per_atom": 0.219, "energy_above_hull_meV_per_atom": 750, "cohesive_energy_eV_per_atom": 3.99, "band_gap_eV": 3.26, "gap_is_direct": false, "least_direct_gap_eV": 3.28, "density_g_per_cm3": 2.82, "volume_Å3_per_atom": 17.95, "magnetic_order": "none", "dimensions_of_bonding": 0, "is_polar": false, "nearest_neighbours_Å": {"O–N": 1.22, "C–N": 1.3, "C–Br": 1.83}, "neighbours": {"C1 and C2": "1 N at 1.30 to 1.32 Å, 1 C at 1.41 Å (N–C–C 107 to 112°) and 1 Br at 1.83 to 1.85 Å", "O1": "2 N at 1.37 and 1.45 Å (108° apart)", "O2": "1 N at 1.22 Å", "N1": "2 O at 1.22 and 1.45 Å and 1 C at 1.32 Å", "N2": "1 C at 1.30 Å and 1 O at 1.37 Å (C–N–O 107°)", "Br1 and Br2": "1 C at 1.83 to 1.85 Å"}, "lowest_mixture_of_other_formulas": [{"formula": "CO2", "space_group": "Pa-3", "share_of_atoms": 0.375, "formation_energy_eV_per_atom": -1.384, "structure_is_from": "the Materials Project"}, {"formula": "N2", "space_group": "P4_2/mnm", "share_of_atoms": 0.25, "formation_energy_eV_per_atom": -0.047, "structure_is_from": "the Materials Project"}, {"formula": "Br2", "share_of_atoms": 0.25}, {"formula": "C", "share_of_atoms": 0.125}], "energy_above_that_mixture_meV_per_atom": 750}, "measured": ["Measured at 90 K: a = 5.921 Å, b = 7.788 Å and c = 12.680 Å (Matsubara et al., The Journal of organic chemistry, 2020; COD 4038251). The relaxed volume is 1.8% smaller. In the measured cell, the relaxed fractional coordinates put every atom within 0.06 Å of its measured place.", "Measured: volume 18.27 Å³/atom (90 K, diffraction)."], "structure": {"cell": {"a": 5.803, "b": 7.8, "c": 12.69}, "sites": [["C", "4a", 0.0282, 0.0889, 0.0981], ["C", "4a", 0.1685, 0.1975, 0.16], ["O", "4a", 0.1033, 0.8425, 0.425], ["O", "4a", 0.148, 0.498, 0.1757], ["N", "4a", 0.0915, 0.3555, 0.1457], ["N", "4a", 0.1311, 0.6737, 0.4518], ["Br", "4a", 0.0612, 0.8543, 0.0864], ["Br", "4a", 0.0787, 0.8552, 0.7403]], "relaxed_in": "r²SCAN+rVV10", "before_relaxation": {"source": "a measured one from the Crystallography Open Database", "space_group": "P2_12_12_1", "cell": {"a": 5.921, "b": 7.788, "c": 12.68}, "sites": [["C", "4a", 0.0327, 0.0887, 0.0982], ["C", "4a", 0.171, 0.1973, 0.1593], ["O", "4a", 0.0957, 0.8449, 0.4235], ["O", "4a", 0.1533, 0.4991, 0.1768], ["N", "4a", 0.0966, 0.3551, 0.1455], ["N", "4a", 0.1258, 0.6736, 0.4512], ["Br", "4a", 0.0623, 0.8536, 0.0866], ["Br", "4a", 0.0792, 0.8554, 0.7395]]}}, "notes_on_the_results": {"notes": ["The strongest bonds, judged by their lengths, form separate C₂O₂N₂Br₂ groups, and the shortest contact between those is O–Br at 2.95 Å.", "No moments survive from a start with parallel spins.", "The band gap is indirect, from Γ to a point near k = (0.29, 0, 0). The least direct gap lies at Γ. Here k is in the reciprocal axes of the conventional cell."]}, "run_times": {"relaxation_and_ground_state": ["The learned potential PET-MAD, first guess at the structure, which DFT may not use (32 atoms): 17 s on 4 vCPUs (AMD EPYC).", "r²SCAN+rVV10 single point (32 atoms, 18 k-points, spin-polarised): 12 s on 16 vCPUs (AMD EPYC).", "r²SCAN+rVV10 relaxation, 3 runs (32 atoms): from 12 s (16 k-points, 2 steps) to 31 s (18 k-points, 12 steps) on 16 vCPUs (AMD EPYC), summing to 64 s.", "r²SCAN+rVV10 single point with band energies, 2 runs (32 atoms, 16 k-points): 11 s (bands at 12 k-points) and 22 s (bands at 59 k-points) on 16 vCPUs (AMD EPYC).", "Together these used 30 vCPU-minutes."]}}